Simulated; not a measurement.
{"formula": "Ca2HfRuO6", "space_group": "P2_1/c", "property": "band gap", "method": {"name": "HSE06, without phonons or spin–orbit coupling", "program": "dft", "known_error": "In our one test on a magnet of a 4d or 5d metal HSE06's gap was about 2 eV wider than the measured one, and in 44 magnetic insulators of 3d metals it missed by 0.7 eV on average."}, "notes": ["The least direct gap is taken within one spin.", "HSE06's band edges were sought on its k-mesh, at points where the ground state's bands lie at or near their edges, and where its own levels pointed to a narrower gap. So a place that symmetry doesn't fix is usually taken from those bands, and is only rough.", "Coordinates of k are in the reciprocal axes of the conventional cell.", "The remaining notes are on the crystal's structure and ground state.", "Without a U, r²SCAN can turn an insulating oxide or halide with moments into a metal.", "The magnetic orders were compared without spin–orbit coupling, which is strong on Ru, and can change which is lowest.", "r²SCAN can give a metal moments that are too large, or that the real one lacks, and can choose the wrong order."], "caution": "Some of these results are doubtful; see the notes after them.", "values": {"band_gap_eV": 1.43, "gap_type": "indirect", "valence_top_at": "zone-boundary point k = (0.5, 0.5, 0)", "conduction_bottom_at": "Γ", "least_direct_gap_eV": 1.88, "least_direct_gap_at": "near k = (0.17, 0.29, 0.03)"}, "structure": {"cell": {"a": 5.472, "b": 5.635, "c": 9.457, "beta": 124.37}, "sites": [["Ca", "4e", 0.2677, 0.0548, 0.7526], ["Hf", "2a", 0, 0, 0], ["Ru", "2d", 0.5, 0, 0.5], ["O", "4e", 0.1596, 0.028, 0.2561], ["O", "4e", 0.2546, 0.6994, 0.0482], ["O", "4e", 0.3518, 0.2058, 0.0501]], "relaxed_in": "r²SCAN", "starting_structure": "a calculated one from the Alexandria database"}, "ground_state": {"method": "r²SCAN", "program": "dft", "energy_above_hull_meV_per_atom": 25, "band_gap_eV": 0.0, "band_gap_with_spin_orbit_eV": 0.0, "magnetic_order": "ferromagnetic"}, "notes_on_the_results": {"notes": ["Both edges belong to the minority spin.", "HSE06 can hold up moments and open a false gap in a compound of a 4d or 5d metal that is really a metal, as many ruthenates and molybdates are.", "The structure was relaxed as a metal's, since r²SCAN leaves it no gap.", "The remaining notes are on the crystal's structure and ground state.", "The gap depends on the magnetic order: on the k-points of the final runs in r²SCAN, an order with opposed spins at +8.0 meV per Ru has a gap of about 0.3 eV, where the given order has none."]}, "run_times": {"this_property": ["HSE06 single point with band energies (20 atoms, 75 k-points, bands at 11 k-points, spin-polarised): 2.9 min on 16 vCPUs (AMD EPYC)."]}}